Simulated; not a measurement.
{"formula": "Eu2I3Br", "space_group": "P3m1", "property": "Mössbauer parameters", "of": {"nucleus": "151Eu"}, "method": {"name": "r²SCAN+rVV10", "program": "dft", "known_error": "In our tests its isomer shifts missed 26 measured ones by 1.3 mm/s on average, of a range of 14."}, "notes": ["The parameters are for atoms at rest. Velocities are for the γ ray of 21.54 keV. The coupling is eQVzz, for the ground level's tabulated quadrupole moment Q of +903 mb (Stone, IAEA, INDC(NDS)-0833, 2021). A site's number counts its element's sites in the structure's order.", "The isomer shift is against EuF₃, from the density at the nucleus by a straight line that is fitted to the measured shifts of 26 sites. It spreads the shifts of Eu(II) about half as widely again as they are measured. For Eu(III) it has held only in oxides and a fluoride. Beside Cl and Br, r²SCAN left that ion partly divalent, and its shift 4 mm/s too low. We haven't compared this nucleus's calculated couplings with measured ones.", "Spin–orbit coupling is left out, which can move the gradients at and beside Eu and I. In our tests it moved some heavy elements' by next to nothing, and Bi's in Bi₂Se₃ by over half.", "The gradients are those of the magnetic state, whose order, uneven filling of the orbitals or slight distortion can give a site a gradient or an asymmetry that the structure's symmetry forbids.", "The remaining notes are on the crystal's structure and ground state.", "r²SCAN can make the volume of a compound of divalent Eu 5% too small.", "r²SCAN puts europium's filled 4f states too high, so the real gap may be much wider than r²SCAN's.", "With spin–orbit coupling a gap in r²SCAN+rVV10 is usually too narrow, so it needn't be nearer the real one than the gap without.", "r²SCAN+rVV10 can choose the wrong magnetic order, or give one to a crystal that really has none."], "caution": "The crystal's structure or ground state is in some doubt; see the notes after the results.", "structure": {"cell": {"a": 4.607, "c": 26.904}, "sites": [["Eu", "1a", 0, 0, 0], ["Eu", "1a", 0, 0, 0.262], ["Eu", "1b", "1/3", "2/3", 0.4761], ["Eu", "1b", "1/3", "2/3", 0.7382], ["I", "1a", 0, 0, 0.5451], ["I", "1a", 0, 0, 0.8065], ["I", "1b", "1/3", "2/3", 0.0684], ["I", "1c", "2/3", "1/3", 0.1933], ["I", "1c", "2/3", "1/3", 0.67], ["I", "1c", "2/3", "1/3", 0.9319], ["Br", "1b", "1/3", "2/3", 0.3168], ["Br", "1c", "2/3", "1/3", 0.422]], "relaxed_in": "r²SCAN+rVV10", "starting_structure": "a calculated one from the Open Quantum Materials Database"}, "values": {"sites": {"Eu1": {"isomer_shift_mm_per_s": -13.2, "quadrupole_coupling_mm_per_s": 1.02, "Vzz_1e21_V_per_m2": 0.81, "asymmetry": 0, "Vzz_axis": "along c"}, "Eu2": {"isomer_shift_mm_per_s": -13.6, "quadrupole_coupling_mm_per_s": 5.78, "Vzz_1e21_V_per_m2": 4.6, "asymmetry": 0, "Vzz_axis": "along c"}, "Eu3": {"isomer_shift_mm_per_s": -13.6, "quadrupole_coupling_mm_per_s": 5.99, "Vzz_1e21_V_per_m2": 4.76, "asymmetry": 0, "Vzz_axis": "along c"}, "Eu4": {"isomer_shift_mm_per_s": -13.2, "quadrupole_coupling_mm_per_s": 0.98, "Vzz_1e21_V_per_m2": 0.78, "asymmetry": 0, "Vzz_axis": "along c"}}, "mean_isomer_shift_mm_per_s": -13.4}, "ground_state": {"method": "r²SCAN+rVV10", "program": "dft", "energy_above_hull_meV_per_atom": 40, "magnetic_order": "ferromagnetic", "kind_of_order_is_decided_in_this_method": false}, "notes_on_the_results": {"notes": ["No hyperfine field is given, since in our tests at Eu and Gd its contact part was 3 to 8 times the whole measured field.", "The remaining notes are on the crystal's structure and ground state.", "The crystal's relaxation moved far from the starting structure.", "The magnetic order is undecided, since the lowest states are too close to rank with confidence."]}, "run_times": {"this_property": ["r²SCAN+rVV10 single point with electric field gradients (12 atoms, 128 k-points, spin-polarised): 1.7 min on 16 vCPUs (Intel Xeon)."]}}